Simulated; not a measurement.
{"material": "amorphous Ga₆₀Sn₁₆In₁₃Zn₁₁ oxide", "family": "amorphous oxide semiconductors", "design": {"base": "Ga", "second": "In", "second_percent": 13, "third": "Zn", "third_percent": 11, "fourth": "Sn", "fourth_percent": 16}, "nominal_atomic_percent": {"Ga": 23.76, "In": 5.15, "O": 60.4, "Sn": 6.34, "Zn": 4.36}, "method": "The learned potential PET-MAD-S 1.6 cooled 6 melts of about 97 atoms (starting temperature 2900 to 3300 K) at 64 to 72 K/ps, with its pressure corrected to DFT's, to 45% of their starting temperature, and then to 300 K in a few ps. r²SCAN+rVV10 then relaxed each glass's atoms and volume at 0 K. Springs kept the hot anions from pairing. So fast a quench leaves more disorder than a real glass has, and the composition may really crystallise or unmix. VASP then calculated the cells in r²SCAN+rVV10 at one k-point, without spin. A cell counts as relaxed if no force is over 0.15 eV/Å. A learned potential proposes how the ions follow a strain or a field, and directions in which it slides are pinned. That can leave one cell's modulus a fifth too high. The moduli are Voigt's averages, an upper bound. Neighbours are counted within 1.32 times the cation's usual distance to its three nearest anions, and their means are over the cations. The mean bond length averages each kind of bond's median. The formation energy is from the elements' crystals and molecules, whose runs had their own cutoff and k-meshes, with no correction. The electrons' responses are plain r²SCAN's. ε∞ is from our DFT code, by perturbation theory on a 3×3×3 mesh, with the cells as VASP had relaxed them. The ions' part of κ is VASP's, with Born charges from a finite field at one k-point. The spectrum is VASP's, of independent electrons on a 3×3×3 mesh, with the empty bands raised by HSE06's shift. Tauc's line is fitted where α is 30,000 to 200,000 per cm, and no gap is given where it ends well below the cells' lowest transitions. The index is at 633 nm, from our DFT code's ε∞, with that spectrum's dispersion.", "check_against_measurements": {"summary": "Against measurements on dense films and bulk glasses of oxides and oxynitrides, this method's mean error, and its root-mean-square error in a change, were: density 1% low and 5% (45 cases); Young's modulus 18% low and 21% (29 cases); index 1% high and 3% (34 cases); dielectric constant κ 3% low and 37% (76 cases); Tauc gap 13% low and 23% (31 cases, and 1 with no value). Over amorphous materials of all sorts, they were 1% high and 2% for 50 bond lengths, and 1% high and 13% for 53 coordination numbers. No formation energy or thermal conductivity was compared. Those cases had ε∞ from VASP's finite field at one k-point, so the index and κ with our DFT code's ε∞ haven't been compared with measurements.", "properties": {"density": {"bar": "met", "least_change_taken_as_resolved": "12%"}, "Young's modulus": {"bar": "missed, with an error in a change of 21% (23% among films), against a bar of 11% and 64% for predicting no change", "least_change_taken_as_resolved": "26%"}, "refractive index": {"bar": "missed, with an error in a change of 4.1% among films, against a bar of 3.5% and 19% for predicting no change", "least_change_taken_as_resolved": "7%"}, "dielectric constant κ": {"bar": "missed, with an error in a change of 37% (45% among films), against a bar of 15% and 90% for predicting no change", "least_change_taken_as_resolved": "57%"}, "mean bond length": {"bar": "missed, with an error in a change of 2.7% among films, against a bar of 2% and 22% for predicting no change", "least_change_taken_as_resolved": "4%"}, "mean coordination number": {"bar": "missed, with an error in a change of 13% (15% among films), against a bar of 10% and 69% for predicting no change", "least_change_taken_as_resolved": "17%"}}}, "density_g_per_cm3": {"mean": 5.768, "standard_error": 0.053, "cells": 6}, "youngs_modulus_gpa": {"mean": 115.873, "standard_error": 5.354, "cells": 6}, "refractive_index": {"mean": 2.011, "standard_error": 0.01, "cells": 4}, "static_dielectric_constant": {"mean": 12.982, "standard_error": 0.617, "cells": 4}, "mean_coordination": {"mean": 4.878, "standard_error": 0.046, "cells": 6}, "mean_bond_length_angstrom": {"mean": 1.97, "standard_error": 0.005, "cells": 6}, "formation_energy_ev_per_atom": {"mean": -1.891, "standard_error": 0.005, "cells": 6}, "reuss_lower_bound_on_youngs_modulus_gpa": 98.189, "neighbours": {"Ga": {"O": {"number": 4.558, "median_distance_angstrom": 1.889}}, "In": {"O": {"number": 5.533, "median_distance_angstrom": 2.143}}, "O": {"Ga": {"number": 1.792, "median_distance_angstrom": 1.889}, "In": {"number": 0.473, "median_distance_angstrom": 2.143}, "Sn": {"number": 0.61, "median_distance_angstrom": 2.059}, "Zn": {"number": 0.322, "median_distance_angstrom": 1.999}}, "Sn": {"O": {"number": 5.784, "median_distance_angstrom": 2.059}}, "Zn": {"O": {"number": 4.52, "median_distance_angstrom": 1.999}}}, "notes_on_the_results": {"remarks": ["HSE06's highest filled and lowest empty levels at Γ, which may be a defect's, lie 2.69, 2.96, 3.09, 2.72 eV apart in the cells. It puts the six levels on each side of the gap 1.21 eV further apart, on average, than r²SCAN does.", "No Tauc gap is given, since the fitted line ends below the cells' lowest transitions.", "The cells' own indices are 2.007, 1.984, 2.024, 2.029, and those cells' mean density is 5.808 g/cm³."]}, "run_times": ["r²SCAN response to a field in our DFT code, 4 runs (96 to 99 atoms): 25 to 28 s each on one H100."]}